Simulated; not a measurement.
{"material": "P6₃/mmc Sr(0001) on Pm-3m Fe₄N(110)", "family": "joints between two conductors", "design": {"substrate": "Fe4N", "film": "Sr", "fit": 1}, "method": "One abrupt interface between two stoichiometric slabs in vacuum, at 0 K, with the film strained to the substrate. Indices are on the axes of each space group's standard setting. Each crystal was relaxed beforehand in r²SCAN+rVV10 in VASP. The learned potential PET-MAD ranked its faces and endings, and with D3 chose the arrangement, and but for magnetic metals and some other magnets set the film's thinning and inner displacements and each slab's far face, which DFT holds as they are. r²SCAN+rVV10 in our DFT code (PAW, 480 eV, dipole correction) relaxed up to 6 Å on each side of the interface, and the same atoms of each slab alone, for up to three pairs of endings. The values are those of the pair with the highest work of separation less the cost of its two cuts, which is the potential's less what the bare slabs gain in DFT.", "check_against_measurements": {"summary": "The works were compared with published values for 30 pairs. The 6 pairs of solid elements, whose values rest on estimated surface energies, were 0.27 J/m² off (root mean square), but the 24 of a metal on a carbide, nitride or boride, mostly measured as liquid drops and then raised by 28% (the median by which the solid metals' calculated surface energies exceed their liquids' measured surface tensions), were 1.3 J/m² too high on average, and their differences hardly beat predicting none (1.15 against 1.26 J/m²). The work functions of 41 faces, nearly all of elements, were 0.31 eV off, and 0.11 eV too low on average. Works between other compounds, and the distance, are unchecked. About a fifth of the library was added after this comparison: most of its magnets, ordered alloys and semimetals, every crystal of over 24 atoms, and those with Pr, Nd or a noble gas.", "properties": {"work of separation": {"bar": "missed, with an error in a change of 1.18 J/m², against a bar of 0.45 and 1.44 for predicting no change", "least_change_taken_as_resolved": "1.45 J/m²"}, "contact potential": {"bar": "missed, with an error in a change of 0.41 eV, against a bar of 0.30 and 0.82 for predicting no change", "least_change_taken_as_resolved": "0.45 eV"}}}, "warnings": ["r²SCAN often makes a magnetic metal's moments too large, as it may Fe₄N's.", "Nothing tests how far the two crystals would react in time, or whether this interface could be grown. Other faces, endings or oxygen contents can give very different values."], "substrate": {"formula": "Fe4N", "space_group": "Pm-3m", "lattice_lengths_A": [3.789, 3.789, 3.789], "face": "(110)", "cells_in_the_ending": 1, "outer_planes_before_relaxing": "Fe₂N, Fe₂ at 1.3 Å, Fe₂N at 2.7 Å", "on_the_relaxed_bare_face": "each element's outermost atom lies at a depth of 0.0 Å for N and 0.1 Å for Fe", "bare_work_function_eV": 4.0}, "film": {"formula": "Sr", "space_group": "P6_3/mmc", "lattice_lengths_A": [4.275, 4.275, 7.102], "face": "(0001)", "cells_in_the_ending": 1, "outer_planes_before_relaxing": "Sr, Sr at 3.6 Å", "note": "The lattice lengths are the unstrained crystal's, and the bare levels the strained film's.", "bare_work_function_eV": 2.75}, "fit": "5 cells of Sr(0001) on 4 of Fe₄N(110), with [1-100] along [001], in 81.2 Å² and 120 atoms; the film is strained by +2.3% and +0.3% in the plane and −0.4% along its normal", "values": {"work_of_separation_J_per_m2": 2.35, "shortest_distance_across_A": 2.41, "contact_potential_eV": -1.26}, "standard_errors": {"work_of_separation_J_per_m2": 0.02, "contact_potential_eV": 0.01, "shortest_distance_across_A": 0.3}, "definitions": {"work_of_separation_J_per_m2": "The energy to part the interface into two relaxed slabs, with the film still strained.", "shortest_distance_across_A": "The shortest distance between an atom of the substrate and one of the film.", "contact_potential_eV": "The film's work function less the substrate's, on the bare faces that join.", "standard_errors": "Rough allowances for tied endings, a field in a slab, charge in r²SCAN's bands or a semimetal's gap on the k-mesh. They aren't statistical, and leave out the method's own error."}, "search": ["the learned potential PET-MAD, with D3's dispersion, relaxed 30 placings of 3 pairs of endings, and has a work of separation of 2.22 J/m² for this one", "Fe₄N ends, before relaxing and in one cell of its face, in Fe₂N, Fe₂ at 1.3 Å, Fe₂N at 2.7 Å", "Sr ends, before relaxing and in one cell of its face, in Sr, Sr at 3.6 Å", "the potential has no spin, and was given Cr in place of Fe", "in the search, magnetic Fe₄N kept its bulk's structure throughout"], "other_endings": ["in the same DFT with Fe₄N ending in Fe₂, Fe₂N at 1.3 Å, Fe₂ at 2.7 Å, which ranks 0.07 J/m² behind: contact potential −1.27 eV and work of separation 2.30 J/m², with a bare work function of 4.02 eV for Fe₄N and Sr–Fe nearest across (its joined cell's furthest atom, of Fe, moved 0.30 Å; less sure, for an unsettled relaxation)", "in the same DFT with Fe₄N ending in Fe, Fe₂N at 1.3 Å, Fe₂ at 2.7 Å (the cut goes through a plane of Fe₂, and leaves it partly filled, with Fe), which ranks 0.87 J/m² behind: contact potential −0.98 eV and work of separation 1.78 J/m², with a bare work function of 3.72 eV for Fe₄N and Sr–Fe nearest across (its joined cell's furthest atom, of Sr, moved 0.50 Å; less sure, for an unsettled relaxation)", "another pair of endings ties with the first, in this ranking or in the potential's alone, so its values could have come first"], "bonding": "shortest distance across 2.41 Å (Sr–N, the film's atom first); contacts within 1.17 times their covalent radii and 0.7 Å of both atoms' shortest: Sr–N 6.2 per nm² at 2.41–2.80 Å, Sr–Fe 6.2 per nm² at 3.06–3.27 Å", "magnetism": ["bulk Fe₄N is ferromagnetic, with 2.7 to 3.1 µB on Fe and 10.9 µB for each formula unit, which came lowest from 6 collinear starts in VASP's r²SCAN before it was relaxed, by 132 meV for each magnetic atom; longer and non-collinear orders weren't tried, and the real crystal's may differ", "in our DFT code's spheres, which differ from VASP's, its magnetic atoms nearest the interface have 2.5 to 3.0 µB on Fe, against 2.6 to 3.1 µB on Fe at the bare face; inside the slab they have 2.5 to 3.1 µB on Fe", "with spins started as in the bulk, the joined cell has 222.8 µB, and its parts 224.6"], "moments_of_the_structures_atoms_bohr_magnetons": [2.89, 2.89, 3.13, 2.54, 0.07, 2.5, 2.5, 3.1, 2.52, 0.07, 2.51, 2.51, 3.12, 2.53, 0.07, 2.56, 2.51, 3.14, 2.49, 0.08, 2.49, 2.49, 2.96, 2.5, 0.06, 2.89, 2.89, 3.13, 2.54, 0.07, 2.51, 2.5, 3.1, 2.52, 0.07, 2.52, 2.51, 3.12, 2.53, 0.07, 2.52, 2.56, 3.14, 2.49, 0.1, 2.41, 2.42, 2.96, 2.49, 0.05, 2.89, 2.89, 3.13, 2.54, 0.07, 2.5, 2.5, 3.1, 2.52, 0.07, 2.51, 2.51, 3.12, 2.53, 0.07, 2.52, 2.53, 3.14, 2.48, 0.09, 2.52, 2.52, 2.95, 2.52, 0.07, 2.89, 2.89, 3.13, 2.54, 0.07, 2.51, 2.51, 3.1, 2.52, 0.07, 2.51, 2.52, 3.12, 2.53, 0.07, 2.54, 2.52, 3.14, 2.48, 0.1, 2.38, 2.38, 2.95, 2.5, 0.05, -0.02, -0.04, -0.0, -0.01, -0.01, -0.05, -0.0, -0.04, -0.02, -0.05, -0.0, -0.03, -0.01, -0.04, 0.01, -0.01, -0.02, -0.04, 0.0, -0.02], "structure": {"cell_A": [[-7.579, 0.0, 0.0], [-3.789, -10.718, 0.0], [0.0, 0.0, 38.4]], "symbols": "Fe Fe Fe Fe N Fe Fe Fe Fe N Fe Fe Fe Fe N Fe Fe Fe Fe N Fe Fe Fe Fe N Fe Fe Fe Fe N Fe Fe Fe Fe N Fe Fe Fe Fe N Fe Fe Fe Fe N Fe Fe Fe Fe N Fe Fe Fe Fe N Fe Fe Fe Fe N Fe Fe Fe Fe N Fe Fe Fe Fe N Fe Fe Fe Fe N Fe Fe Fe Fe N Fe Fe Fe Fe N Fe Fe Fe Fe N Fe Fe Fe Fe N Fe Fe Fe Fe N Sr Sr Sr Sr Sr Sr Sr Sr Sr Sr Sr Sr Sr Sr Sr Sr Sr Sr Sr Sr", "substrate_atoms": 100, "positions_from_the_learned_potential_A": [[-5.68, -1.34, 6.71], [-5.68, -4.02, 6.71], [-7.58, -5.36, 8.05], [-7.58, -2.68, 8.05], [-5.68, -2.68, 8.05], [-5.68, -4.02, 9.39], [-5.68, -1.34, 9.39], [-7.58, -2.68, 10.73], [-7.58, -5.36, 10.73], [-5.68, -5.36, 10.73], [-5.68, -1.34, 12.07], [-5.68, -4.02, 12.07], [-7.58, -5.36, 13.41], [-7.58, -2.68, 13.41], [-5.68, -2.68, 13.41], [-5.68, -4.02, 14.75], [-5.68, -1.34, 14.75], [-7.58, -2.68, 16.09], [-7.58, -5.36, 16.09], [-5.68, -5.36, 16.09], [-5.68, -1.34, 17.43], [-5.68, -4.02, 17.43], [-7.58, -5.36, 18.77], [-7.58, -2.68, 18.77], [-5.68, -2.68, 18.77], [-1.89, -1.34, 6.71], [-1.89, -4.02, 6.71], [-3.79, -5.36, 8.05], [-3.79, -2.68, 8.05], [-1.89, -2.68, 8.05], [-1.89, -4.02, 9.39], [-1.89, -1.34, 9.39], [-3.79, -2.68, 10.73], [-3.79, -5.36, 10.73], [-1.89, -5.36, 10.73], [-1.89, -1.34, 12.07], [-1.89, -4.02, 12.07], [-3.79, -5.36, 13.41], [-3.79, -2.68, 13.41], [-1.89, -2.68, 13.41], [-1.89, -4.02, 14.75], [-1.89, -1.34, 14.75], [-3.79, -2.68, 16.09], [-3.79, -5.36, 16.09], [-1.89, -5.36, 16.09], [-1.89, -1.34, 17.43], [-1.89, -4.02, 17.43], [-3.79, -5.36, 18.77], [-3.79, -2.68, 18.77], [-1.89, -2.68, 18.77], [-5.68, -6.7, 6.71], [-5.68, -9.38, 6.71], [-3.79, 0.0, 8.05], [-7.58, -8.04, 8.05], [-5.68, -8.04, 8.05], [-5.68, -9.38, 9.39], [-5.68, -6.7, 9.39], [-7.58, -8.04, 10.73], [-3.79, 0.0, 10.73], [-1.89, 0.0, 10.73], [-5.68, -6.7, 12.07], [-5.68, -9.38, 12.07], [-3.79, 0.0, 13.41], [-7.58, -8.04, 13.41], [-5.68, -8.04, 13.41], [-5.68, -9.38, 14.75], [-5.68, -6.7, 14.75], [-7.58, -8.04, 16.09], [-3.79, 0.0, 16.09], [-1.89, 0.0, 16.09], [-5.68, -6.7, 17.43], [-5.68, -9.38, 17.43], [-3.79, 0.0, 18.77], [-7.58, -8.04, 18.77], [-5.68, -8.04, 18.77], [-9.47, -6.7, 6.71], [-9.47, -9.38, 6.71], [0.0, 0.0, 8.05], [-3.79, -8.04, 8.05], [-9.47, -8.04, 8.05], [-9.47, -9.38, 9.39], [-9.47, -6.7, 9.39], [-3.79, -8.04, 10.73], [0.0, 0.0, 10.73], [-5.68, 0.0, 10.73], [-9.47, -6.7, 12.07], [-9.47, -9.38, 12.07], [0.0, 0.0, 13.41], [-3.79, -8.04, 13.41], [-9.47, -8.04, 13.41], [-9.47, -9.38, 14.75], [-9.47, -6.7, 14.75], [-3.79, -8.04, 16.09], [0.0, 0.0, 16.09], [-5.68, 0.0, 16.09], [-9.47, -6.7, 17.43], [-9.47, -9.38, 17.43], [0.0, 0.0, 18.77], [-3.79, -8.04, 18.77], [-9.47, -8.04, 18.77], [-3.2, -1.3, 31.69], [-1.9, -3.46, 28.26], [-3.26, -1.29, 24.75], [-1.9, -3.55, 21.13], [-6.99, -3.44, 31.69], [-5.69, -5.6, 28.26], [-7.04, -3.46, 24.78], [-5.69, -5.65, 20.98], [-6.99, -7.73, 31.69], [-5.69, -9.89, 28.26], [-7.03, -7.72, 24.79], [-5.69, -9.71, 20.97], [-3.2, -5.59, 31.69], [-9.48, -7.74, 28.26], [-3.28, -5.58, 24.8], [-9.47, -7.7, 21.23], [-10.78, -9.88, 31.69], [-5.69, -1.31, 28.26], [-10.84, -9.89, 24.78], [-5.7, -1.35, 21.04]], "relaxed_positions_A": [[-5.68, -1.34, 6.71], [-5.68, -4.02, 6.71], [-7.58, -5.36, 8.05], [-7.58, -2.68, 8.05], [-5.68, -2.68, 8.05], [-5.68, -4.02, 9.39], [-5.68, -1.34, 9.39], [-7.58, -2.68, 10.73], [-7.58, -5.36, 10.73], [-5.68, -5.36, 10.73], [-5.68, -1.34, 12.07], [-5.68, -4.02, 12.07], [-7.58, -5.36, 13.41], [-7.58, -2.68, 13.41], [-5.68, -2.68, 13.41], [-5.68, -4.01, 14.77], [-5.68, -1.33, 14.74], [-7.58, -2.68, 16.12], [-7.58, -5.37, 16.03], [-5.68, -5.37, 16.12], [-5.69, -1.41, 17.45], [-5.68, -4.09, 17.55], [-7.73, -5.36, 18.4], [-7.58, -2.71, 18.72], [-5.68, -2.73, 18.89], [-1.89, -1.34, 6.71], [-1.89, -4.02, 6.71], [-3.79, -5.36, 8.05], [-3.79, -2.68, 8.05], [-1.89, -2.68, 8.05], [-1.89, -4.02, 9.39], [-1.89, -1.34, 9.39], [-3.79, -2.68, 10.73], [-3.79, -5.36, 10.73], [-1.89, -5.36, 10.73], [-1.89, -1.34, 12.07], [-1.89, -4.02, 12.07], [-3.79, -5.36, 13.41], [-3.79, -2.68, 13.41], [-1.89, -2.68, 13.41], [-1.89, -4.03, 14.74], [-1.89, -1.35, 14.77], [-3.79, -2.68, 16.12], [-3.79, -5.37, 16.03], [-1.89, -5.36, 16.09], [-1.89, -1.29, 17.53], [-1.89, -3.97, 17.43], [-3.64, -5.36, 18.41], [-3.79, -2.7, 18.71], [-1.89, -2.65, 18.84], [-5.68, -6.7, 6.71], [-5.68, -9.38, 6.71], [-3.79, 0.0, 8.05], [-7.58, -8.04, 8.05], [-5.68, -8.04, 8.05], [-5.68, -9.38, 9.39], [-5.68, -6.7, 9.39], [-7.58, -8.04, 10.73], [-3.79, 0.0, 10.73], [-1.89, 0.0, 10.73], [-5.68, -6.7, 12.07], [-5.68, -9.38, 12.07], [-3.79, 0.0, 13.41], [-7.58, -8.04, 13.41], [-5.68, -8.04, 13.41], [-5.69, -9.38, 14.75], [-5.68, -6.7, 14.76], [-7.57, -8.04, 16.13], [-3.79, 0.0, 16.02], [-1.89, 0.02, 16.12], [-5.69, -6.69, 17.52], [-5.69, -9.32, 17.49], [-3.84, -0.01, 18.38], [-7.58, -8.02, 18.75], [-5.68, -8.0, 18.96], [-9.47, -6.7, 6.71], [-9.47, -9.38, 6.71], [0.0, 0.0, 8.05], [-3.79, -8.04, 8.05], [-9.47, -8.04, 8.05], [-9.47, -9.38, 9.39], [-9.47, -6.7, 9.39], [-3.79, -8.04, 10.73], [0.0, 0.0, 10.73], [-5.68, 0.0, 10.73], [-9.47, -6.7, 12.07], [-9.47, -9.38, 12.07], [0.0, 0.0, 13.41], [-3.79, -8.04, 13.41], [-9.47, -8.04, 13.41], [-9.47, -9.37, 14.76], [-9.47, -6.7, 14.74], [-3.8, -8.05, 16.13], [-0.0, 0.01, 16.02], [-5.68, -0.01, 16.1], [-9.47, -6.74, 17.45], [-9.47, -9.4, 17.5], [0.05, -0.01, 18.37], [-3.79, -8.03, 18.73], [-9.47, -8.05, 18.82], [-3.24, -1.31, 31.46], [-1.94, -3.47, 28.03], [-3.25, -1.29, 24.52], [-1.91, -3.62, 21.06], [-7.03, -3.46, 31.46], [-5.73, -5.61, 28.03], [-7.02, -3.49, 24.51], [-5.69, -5.76, 20.65], [-7.03, -7.74, 31.46], [-5.73, -9.9, 28.03], [-7.01, -7.75, 24.54], [-5.69, -9.85, 20.75], [-3.24, -5.6, 31.46], [-9.52, -7.76, 28.03], [-3.29, -5.6, 24.61], [-9.49, -7.68, 21.2], [-10.82, -9.89, 31.46], [-5.73, -1.32, 28.03], [-10.85, -9.92, 24.56], [-5.7, -1.25, 20.87]], "largest_force_eV_per_A": 0.058}, "run_times": ["structure search with the learned potential PET-MAD and D3 (120 atoms): 99 s on 16 vCPUs (Intel Xeon).", "r²SCAN+rVV10 relaxation of a slab in our DFT code, 10 runs (100 to 120 atoms): 380 to 6,149 s each on 16 vCPUs (Intel Xeon).", "r²SCAN+rVV10 single point of a slab in our DFT code, 6 runs (100 to 120 atoms): 77 to 2,274 s each on 60 vCPUs (AMD EPYC, Intel Xeon).", "r²SCAN+rVV10 relaxation of a slab in our DFT code (20 atoms): 54 s on 16 vCPUs (Intel Xeon).", "r²SCAN+rVV10 single point of a slab in our DFT code (20 atoms): 67 s on 16 vCPUs (Intel Xeon).", "r²SCAN+rVV10 relaxation of a slab in our DFT code, 2 runs (120 atoms): 9,316 to 9,927 s each on 16 vCPUs (Intel Xeon)."]}